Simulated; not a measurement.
{"material": "amorphous HfSiO₄", "defect": "P in place of Si", "method": "These results are calculated by density functional theory, in the hybrid HSE06 unless a key names another functional. The film is modelled by 6 periodic cells, with no surface, which were chosen from 8 for a low energy, a wide gap and few dangling bonds. First the learned potential PET-MAD-S 1.6 quenched them from the melt at about 70 K/ps, with springs to keep hot anions from pairing. r²SCAN then aged each by keeping whichever of over 100 local disturbances lowered it, and r²SCAN+rVV10 relaxed it to zero stress. Plain r²SCAN then relaxed its atoms once more. Each site is a random Si atom of a cell. The film only relaxes about the defect, and isn't melted or annealed with it, so an impurity that was there during growth may be bonded otherwise. Our plane-wave PAW DFT code relaxed each charge at fixed volume and spin, first in r²SCAN (500 eV) from distorted starts and from the neighbouring charges' structures, and then in HSE06 (450 eV) from the best of those, at Γ. Spin–orbit coupling and zero-point motion are left out. Charged cells have Kumagai and Oba's correction, and vertical levels that of Gake et al., both in our own code, with the film's dielectric constants from perturbation theory in r²SCAN, at Γ in one to three of its cells.", "known_error": "In our tests, mostly on vacancies, H and main-group guests in oxides and nitrides, a site's thermodynamic level in HSE06 moved by 0.05 eV in VASP at the same structures (root mean square), by 0.2 in a cell four times as large, and by 0.2 with 60% more starts, which moved a mean of six sites by 0.1. Most hardly moved, and a few by 1 eV or more. Those starts moved HSE06's vertical levels by 0.4 eV, and formation energies in both HSE06 and r²SCAN by 0.2, apart from two sites in Si₃N₄. Where we compared them, HSE06's gaps of such cells lay from about 1.5 eV under measured ones (SiO₂ and AlN) to about 1 over (Nb₂O₅), so whether a level near an edge is in a real film's gap isn't settled.", "check_against_measurements": "In HSE06, eleven vertical levels in amorphous oxides were 0.9 eV from measured absorption, photoemission and detrapping energies (root mean square), which misses our bar of 0.6, though an absorption also has the attraction that these leave out. The error in a change was 1.2 eV, against 2.1 for predicting none. HSE06's thermodynamic levels in two silicate glasses failed against redox potentials in melts: under 80% of pairs were in order, and changes were worse than predicting none. A melt compensates each charge and these cells don't, and the errors follow the defect's charge, by about 1 eV for each unit.", "definitions": "A level is the Fermi level at which two relaxed charges are equal in energy, whatever barrier lies between them. A vertical level keeps the atoms of its first charge, and has no attraction between electron and hole. Each method's edges are its own highest filled and lowest empty levels of the same cell with nothing added. They can be tail states, and they and the film's own traps can lie on the miscoordinated atoms that a fast quench leaves. U is the level at which a charge gains an electron less that at which it loses one. It is given only at sites where every carrier is on or beside the defect, and the spin on the P changes in both steps with no bond between anions made or broken, so its mean needn't be the difference of the mean levels. A carrier counts as spread if under about half of it lies in a sphere of 15 atoms' volume. So small a cell can't hold a shallow, hydrogen-like state. A state with no unpaired electron is spin-restricted. Each method has its own state of each charge, which is the lowest that it found, except that one with a spread carrier has to be 0.7 eV lower to count, and one with a carrier trapped elsewhere 0.5 eV. Charges that weren't tried can be lower, as the film itself can trap further carriers. A bond is any contact within 0.45 Å of the covalent radii's sum that no third atom bridges at over 80°. Formation energies have the Fermi level at the method's own valence edge, and exchange atoms with black P and Si. They leave out what the glass itself gained, where undoing the defect shows a gain. If the P held all the change, its formal valence would be the charge plus 4. An atom's spin or share is that in its Voronoi cell.", "charges_tried": ["+1", "0", "−1"], "site": "6 of 6", "place_angstrom": [3.53, 7.18, 7.22], "bonds_of_the_Si_that_was_there_in_r2scan": "O at 1.60, O at 1.62, O at 1.62, O at 1.65 Å", "the_host_cells_atoms_by_number_of_bonds_in_r2scan": {"Hf": {"5": 3, "6": 12, "7": 3}, "O": {"2": 36, "3": 36}, "Si": {"4": 18}}, "structure_before_relaxing_made_from_the_r2scan_host": {"lattice_angstrom": [[11.503, -0.005, 0.246], [-0.005, 11.708, -0.087], [0.246, -0.087, 11.244]], "positions_angstrom": {"Hf1": [4.73, 9.12, 5.4], "Hf2": [11.22, 11.03, 1.56], "Hf3": [3.26, 10.63, 8.06], "Hf4": [6.1, 2.56, 10.02], "Hf5": [11.15, 4.14, 5.41], "Hf6": [0.31, 0.24, 9.45], "Hf7": [7.0, 9.18, 3.42], "Hf8": [7.96, 3.81, 1.02], "Hf9": [5.01, 0.48, 4.88], "Hf10": [8.44, 10.36, 5.98], "Hf11": [10.75, 2.57, 1.66], "Hf12": [3.76, 6.9, 3.51], "Hf13": [0.2, 5.58, 2.58], "Hf14": [6.19, 4.19, 4.73], "Hf15": [1.15, 3.53, 7.86], "Hf16": [9.31, 4.44, 9.1], "Hf17": [8.78, 1.14, 3.91], "Hf18": [2.84, 3.65, 4.81], "O19": [5.08, 11.12, 8.54], "O20": [7.39, 2.62, 5.31], "O21": [8.07, 10.08, 10.47], "O22": [9.92, 3.2, 11.4], "O23": [4.56, 1.51, 2.3], "O24": [4.51, 2.45, 4.93], "O25": [8.38, 10.76, 4.04], "O26": [1.13, 10.72, 4.95], "O27": [1.14, 11.14, 7.56], "O28": [5.47, 7.88, 3.83], "O29": [8.85, 7.53, 6.06], "O30": [4.18, 7.17, 1.52], "O31": [2.45, 2.82, 10.64], "O32": [10.13, 10.99, 9.15], "O33": [10.37, 10.15, 6.42], "O34": [10.85, 6.95, 7.58], "O35": [1.98, 6.53, 2.33], "O36": [0.61, 4.25, 0.92], "O37": [5.68, 4.45, 6.58], "O38": [0.27, 2.0, 8.65], "O39": [9.81, 2.66, 5.28], "O40": [4.0, 8.75, 7.37], "O41": [4.64, 1.43, 10.72], "O42": [2.02, 6.72, 7.61], "O43": [6.63, 2.12, 0.71], "O44": [2.31, 2.56, 3.18], "O45": [0.53, 8.11, 9.31], "O46": [8.84, 2.58, 2.45], "O47": [6.76, 9.24, 5.72], "O48": [8.51, 5.93, 8.13], "O49": [2.34, 0.88, 1.07], "O50": [6.34, 3.58, 2.67], "O51": [1.36, 5.11, 4.4], "O52": [9.48, 10.23, 1.32], "O53": [10.56, 0.79, 2.93], "O54": [6.78, 1.02, 3.3], "O55": [6.97, 9.44, 1.51], "O56": [10.72, 6.71, 1.57], "O57": [3.85, 10.98, 6.02], "O58": [3.78, 7.14, 5.62], "O59": [7.65, 5.52, 4.67], "O60": [10.01, 5.72, 10.44], "O61": [7.64, 3.94, 10.27], "O62": [2.98, 5.41, 11.24], "O63": [4.44, 6.16, 8.07], "O64": [8.8, 0.68, 6.1], "O65": [1.87, 8.01, 0.22], "O66": [6.29, 0.24, 6.39], "O67": [1.07, 8.8, 6.71], "O68": [2.98, 0.01, 3.55], "O69": [2.47, 0.39, 9.62], "O70": [3.12, 4.03, 7.05], "O71": [11.27, 0.98, 0.4], "O72": [0.74, 10.19, 10.8], "O73": [3.01, 9.03, 3.99], "O74": [6.84, 1.36, 8.74], "O75": [4.89, 3.74, 9.03], "O76": [7.73, 10.74, 7.99], "O77": [4.26, 5.01, 4.05], "O78": [1.16, 2.95, 5.82], "O79": [8.34, 5.67, 1.42], "O80": [8.46, 7.83, 3.58], "O81": [10.28, 5.95, 4.47], "O82": [1.17, 4.69, 9.47], "O83": [10.96, 4.36, 7.49], "O84": [5.42, 10.47, 3.91], "O85": [8.8, 7.98, 0.19], "O86": [8.98, 8.61, 8.41], "O87": [11.08, 3.72, 3.33], "O88": [8.7, 2.96, 7.78], "O89": [1.09, 10.15, 2.43], "O90": [2.82, 9.36, 9.46], "Si91": [2.98, 1.28, 2.51], "Si92": [8.6, 2.3, 6.36], "Si93": [1.56, 8.88, 10.3], "Si94": [0.46, 10.25, 6.33], "Si95": [6.07, 2.03, 2.23], "Si96": [6.41, 0.03, 7.99], "Si97": [2.75, 6.85, 0.89], "Si98": [9.26, 7.24, 7.6], "Si99": [3.07, 1.34, 10.81], "Si100": [0.71, 7.64, 7.78], "Si101": [1.84, 4.31, 10.87], "Si102": [9.43, 6.55, 0.59], "Si103": [4.55, 4.57, 7.71], "Si104": [8.79, 6.67, 4.64], "Si105": [8.82, 10.08, 9.07], "Si106": [8.27, 9.43, 0.6], "Si107": [2.06, 10.32, 3.7], "P108": [3.53, 7.18, 7.22]}}, "gap_in_hse06_ev": 5.85, "gap_in_r2scan_ev": 4.68, "levels": [{"charges": "+1/0", "above_valence_edge_in_hse06_ev": 4.99, "below_conduction_edge_in_hse06_ev": 0.86, "above_valence_edge_in_r2scan_ev": 4.14}, {"charges": "0/−1", "above_valence_edge_in_hse06_ev": 2.56, "below_conduction_edge_in_hse06_ev": 3.29, "above_valence_edge_in_r2scan_ev": 1.78}, {"charges": "+1/−1", "above_valence_edge_in_hse06_ev": 3.78, "below_conduction_edge_in_hse06_ev": 2.08, "above_valence_edge_in_r2scan_ev": 2.96}], "vertical_levels": [{"from_charge": "0", "to_charge": "+1", "above_valence_edge_in_hse06_ev": 1.68, "below_conduction_edge_in_hse06_ev": 4.18}, {"from_charge": "0", "to_charge": "−1", "above_valence_edge_in_hse06_ev": 5.83, "below_conduction_edge_in_hse06_ev": 0.02}, {"from_charge": "−1", "to_charge": "0", "above_valence_edge_in_hse06_ev": 0.35, "below_conduction_edge_in_hse06_ev": 5.51}], "u_by_charge_in_hse06_ev": {"0": -2.43}, "states_in_hse06": [{"charge": "+1", "unpaired_electrons": 0, "lowest_of_the_charges_tried_at_fermi_levels": "below 3.78 eV", "formation_energy_in_r2scan_ev": -0.02, "correction_included_in_hse06_ev": 0.19, "bonds_of_the_added_P": "O at 1.49, O at 1.54, O at 1.54, O at 1.55 Å", "unpaired_electrons_tried_in_either_method": [0], "starts": {"HSE06": 1, "r²SCAN": 10}, "largest_force_ev_per_angstrom": 0.032, "relaxed_positions_of_atoms_that_moved_over_0.15_angstrom": {"Hf1": [4.7, 9.94, 5.27], "Hf3": [3.32, 10.8, 8.31], "Hf4": [6.03, 2.69, 9.82], "Hf6": [0.24, 0.09, 9.45], "Hf7": [7.24, 9.18, 3.64], "Hf9": [5.24, 1.25, 5.88], "Hf10": [8.4, 10.7, 6.12], "Hf11": [10.81, 2.59, 1.46], "Hf12": [3.82, 7.19, 3.53], "Hf14": [6.08, 4.37, 4.72], "Hf15": [1.12, 3.31, 7.75], "Hf16": [9.31, 4.24, 9.18], "Hf17": [8.8, 1.17, 3.7], "Hf18": [2.82, 3.96, 4.85], "O19": [5.23, 10.82, 8.77], "O20": [6.98, 2.55, 5.5], "O21": [7.96, 9.9, 10.59], "O22": [9.9, 3.19, 11.17], "O24": [4.49, 2.81, 4.93], "O26": [1.07, 10.98, 5.04], "O27": [1.13, 10.84, 7.67], "O28": [5.35, 8.34, 4.01], "O29": [9.12, 7.37, 6.2], "O30": [4.31, 7.09, 1.59], "O31": [2.19, 3.11, 10.03], "O32": [10.15, 10.7, 9.39], "O34": [11.03, 6.8, 7.93], "O36": [0.59, 4.34, 0.69], "O37": [5.47, 4.76, 6.58], "O38": [0.16, 1.81, 8.52], "O39": [9.4, 3.03, 5.07], "O40": [3.41, 9.04, 6.89], "O41": [4.44, 1.8, 10.59], "O42": [2.09, 7.02, 7.74], "O43": [6.38, 2.43, 0.61], "O44": [2.48, 2.99, 3.17], "O45": [0.74, 7.71, 9.89], "O46": [8.98, 2.68, 2.28], "O47": [6.77, 9.54, 5.67], "O48": [8.61, 5.73, 8.13], "O49": [2.14, 1.66, 0.96], "O51": [1.22, 5.17, 4.45], "O54": [7.05, 1.02, 2.81], "O55": [6.92, 9.32, 1.73], "O57": [3.9, 11.53, 6.49], "O58": [2.83, 7.17, 5.39], "O62": [2.88, 5.64, 11.09], "O63": [4.92, 4.29, 9.19], "O64": [8.94, 0.9, 5.87], "O65": [2.24, 8.31, 0.49], "O66": [6.72, 0.24, 6.91], "O67": [1.0, 8.67, 6.24], "O68": [2.45, 0.32, 3.21], "O73": [3.07, 9.56, 3.99], "O74": [7.03, 1.02, 9.41], "O75": [5.09, 2.33, 7.71], "O76": [7.86, 10.44, 8.18], "O77": [4.31, 5.35, 4.11], "O80": [8.56, 7.79, 3.73], "O82": [1.1, 5.13, 9.21], "O83": [10.98, 4.2, 7.43], "O84": [5.36, 11.49, 4.41], "O86": [9.1, 8.31, 8.68], "O87": [11.24, 3.65, 3.21], "O88": [8.57, 2.89, 7.75], "O89": [0.81, 10.06, 2.58], "Si91": [2.92, 1.64, 2.43], "Si92": [8.43, 2.42, 6.27], "Si93": [1.73, 8.86, 10.48], "Si96": [6.62, -0.18, 8.49], "Si98": [9.41, 7.04, 7.76], "Si99": [2.89, 1.72, 10.66], "Si100": [0.75, 6.69, 8.67], "Si101": [1.76, 4.58, 10.66], "Si103": [4.62, 3.94, 7.66], "Si104": [8.88, 6.6, 4.77], "Si105": [8.86, 9.77, 9.28], "Si106": [8.16, 9.33, 0.74], "Si107": [1.86, 10.62, 3.66], "P108": [2.34, 7.98, 6.55]}}, {"charge": "0", "unpaired_electrons": 1, "carriers": "on or beside the defect", "formation_energy_in_r2scan_ev": 4.12, "bonds_of_the_added_P": "O at 1.56, O at 1.57, O at 1.73, O at 1.74 Å", "atoms_with_most_spin": [{"atom": "P108", "spin": 0.47}, {"atom": "O42", "spin": 0.19, "from_the_added_atom_angstrom": 1.7, "bonds": "Si at 1.64, P at 1.74 Å"}, {"atom": "O40", "spin": 0.16, "from_the_added_atom_angstrom": 1.7, "bonds": "P at 1.73, Hf at 2.07, Hf at 2.15 Å"}], "other_minima": [{"uncorrected_energy_over_this_in_hse06_ev": 0.31, "unpaired_electrons": 1}], "unpaired_electrons_tried_in_either_method": [1], "starts": {"HSE06": 2, "r²SCAN": 19}, "largest_force_ev_per_angstrom": 0.009, "relaxed_positions_of_atoms_that_moved_over_0.15_angstrom": {"Hf4": [6.02, 2.73, 10.0], "Hf16": [9.22, 4.56, 8.99], "O20": [7.18, 2.72, 5.51], "O27": [1.18, 10.96, 7.6], "O34": [10.65, 6.96, 7.85], "O37": [5.55, 4.73, 6.6], "O39": [9.64, 2.77, 5.18], "O42": [1.74, 6.38, 7.24], "O45": [0.8, 8.01, 9.22], "O48": [8.29, 6.06, 8.15], "O58": [3.59, 7.22, 5.72], "O63": [4.09, 6.29, 8.05], "O67": [0.84, 8.65, 6.58], "O74": [6.64, 1.62, 8.58], "O75": [4.82, 3.98, 9.08], "O76": [7.79, 11.01, 8.07], "O86": [8.79, 8.78, 8.26], "O90": [2.99, 9.43, 9.55], "Si98": [9.11, 7.32, 7.6], "Si100": [0.64, 7.5, 7.71], "Si103": [4.41, 4.7, 7.7], "P108": [3.22, 7.31, 7.25]}}, {"charge": "−1", "unpaired_electrons": 0, "carriers": "on or beside the defect", "lowest_of_the_charges_tried_at_fermi_levels": "above 3.78 eV", "formation_energy_in_r2scan_ev": 5.89, "correction_included_in_hse06_ev": 0.11, "bonds_of_the_added_P": "O at 1.60, O at 1.64, O at 1.66 Å", "other_minima": [{"uncorrected_energy_over_this_in_hse06_ev": 0.34, "unpaired_electrons": 0}], "unpaired_electrons_tried_in_either_method": [0, 2], "starts": {"HSE06": 2, "r²SCAN": 33}, "largest_force_ev_per_angstrom": 0.042, "relaxed_positions_of_atoms_that_moved_over_0.15_angstrom": {"Hf1": [4.73, 9.44, 5.43], "Hf3": [3.43, 10.73, 8.25], "Hf5": [10.96, 4.17, 5.34], "Hf7": [7.0, 9.42, 3.51], "Hf9": [5.22, 0.93, 5.57], "Hf10": [8.42, 10.58, 6.04], "Hf11": [10.79, 2.6, 1.5], "Hf12": [3.73, 7.13, 3.54], "Hf14": [5.98, 4.29, 4.67], "Hf15": [1.04, 3.4, 7.74], "Hf17": [8.85, 1.18, 3.76], "Hf18": [2.67, 3.71, 4.71], "O19": [5.31, 10.85, 8.74], "O20": [6.93, 2.43, 5.4], "O21": [8.15, 9.96, 10.51], "O22": [9.91, 3.15, 11.2], "O24": [4.4, 2.6, 4.79], "O26": [1.07, 10.84, 5.03], "O27": [1.22, 10.91, 7.66], "O28": [5.35, 8.27, 3.74], "O32": [10.24, 10.83, 9.27], "O33": [10.33, 10.3, 6.55], "O34": [11.04, 6.72, 7.59], "O37": [5.43, 4.46, 6.55], "O38": [0.26, 1.85, 8.54], "O39": [9.32, 3.02, 5.09], "O40": [3.75, 8.9, 7.26], "O42": [2.27, 6.75, 7.37], "O43": [6.5, 2.28, 0.63], "O45": [0.84, 8.13, 9.12], "O46": [8.93, 2.62, 2.27], "O51": [1.19, 5.18, 4.42], "O54": [7.03, 1.0, 2.95], "O55": [6.97, 9.62, 1.59], "O57": [3.94, 11.22, 6.29], "O58": [4.06, 7.27, 5.67], "O59": [7.48, 5.6, 4.74], "O63": [4.83, 3.83, 9.06], "O64": [8.93, 0.87, 5.93], "O66": [6.71, 0.1, 6.75], "O67": [0.89, 8.69, 6.46], "O68": [2.83, 0.04, 3.52], "O70": [2.98, 3.71, 6.97], "O73": [2.95, 9.16, 4.11], "O74": [7.16, 1.02, 9.23], "O75": [4.91, 1.92, 7.41], "O76": [7.92, 10.43, 8.11], "O77": [4.14, 5.16, 4.03], "O78": [0.98, 2.95, 5.65], "O80": [8.31, 7.91, 3.66], "O81": [10.13, 5.93, 4.36], "O82": [1.2, 4.58, 9.35], "O83": [10.79, 4.16, 7.45], "O84": [5.52, 10.95, 4.28], "O85": [8.63, 7.9, 0.34], "O86": [9.31, 8.38, 8.6], "O88": [8.38, 2.97, 7.71], "O89": [0.98, 10.09, 2.53], "O90": [3.06, 9.43, 9.67], "Si92": [8.33, 2.38, 6.26], "Si96": [6.67, -0.2, 8.35], "Si98": [9.45, 7.11, 7.61], "Si100": [0.88, 7.57, 7.61], "Si103": [4.55, 3.52, 7.5], "Si105": [9.01, 9.84, 9.17], "P108": [3.83, 7.24, 7.26]}}]}